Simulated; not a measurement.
{"material": "amorphous Ge₂₄Ag₉Te₆₇", "nominal_atomic_percent": {"Ag": 9.0, "Ge": 24.0, "Te": 67.0}, "how_its_cells_were_made": "The learned potential PET-MAD-S 1.6 cooled 6 melts of about 100 atoms (starting temperature 900 to 1000 K) at 6.9 to 7.8 K/ps, under 1 GPa and with its pressure corrected to DFT's, to 45% of their starting temperature, and then to 300 K in a few ps. VASP, in r²SCAN+rVV10 without spin, then relaxed each glass's atoms and volume at 0 K. The melts were cooled under a load, which was chosen to bring six trial glasses near their measured densities. So fast a quench leaves more disorder than a real glass has, and the composition may really crystallise or unmix.", "cell": "Number 3 of 6. One cell's values scatter about the glass's.", "atoms_in_the_cell": {"Ag": 8, "Ge": 24, "Te": 66}, "structure": {"method": "A learned potential's quench, last relaxed in r²SCAN+rVV10 by our DFT code.", "cubic_cell_side_angstrom": 14.636, "positions_angstrom": {"Ag": [[11.5, 14.06, 9.34], [0.11, 6.13, 8.23], [9.57, 2.04, 4.98], [8.9, 5.83, 12.12], [8.87, 2.9, 7.89], [3.73, 4.73, 10.82], [3.88, 8.56, 4.52], [2.32, 11.58, 2.22]], "Ge": [[10.75, 3.53, 9.87], [0.33, 2.71, 3.54], [7.87, 9.0, 5.36], [0.46, 11.17, 8.12], [13.14, 2.47, 7.07], [9.49, 6.64, 7.56], [2.61, 3.9, 14.53], [2.77, 13.18, 10.03], [1.44, 14.26, 6.68], [5.82, 6.3, 14.34], [7.45, 13.57, 10.65], [12.09, 6.28, 11.72], [14.27, 8.23, 9.81], [13.35, 11.52, 0.36], [7.56, 9.33, 9.93], [2.73, 0.06, 1.12], [12.77, 8.0, 1.81], [14.3, 10.49, 4.73], [12.55, 4.42, 3.36], [8.09, 4.61, 1.82], [5.48, 5.25, 6.85], [4.18, 1.04, 12.18], [3.91, 2.3, 8.47], [6.24, 12.58, 2.28]], "Te": [[10.8, 0.28, 13.03], [1.83, 0.83, 11.12], [12.85, 1.89, 9.61], [0.87, 8.24, 3.91], [10.5, 8.22, 12.41], [0.05, 6.95, 12.22], [4.03, 13.67, 3.27], [11.76, 12.53, 11.59], [2.59, 1.79, 4.67], [3.31, 6.04, 5.62], [14.25, 9.15, 14.49], [5.59, 2.58, 10.67], [5.08, 13.21, 11.88], [6.05, 6.33, 2.32], [3.97, 14.24, 7.81], [7.53, 2.29, 3.1], [9.13, 9.39, 7.76], [3.73, 9.27, 1.83], [5.24, 6.44, 9.17], [2.54, 12.69, 14.13], [8.98, 0.96, 1.02], [4.37, 9.35, 11.94], [0.78, 3.66, 7.07], [7.46, 13.55, 4.4], [0.29, 1.12, 1.3], [1.64, 9.95, 10.12], [9.83, 12.07, 4.73], [7.33, 13.5, 8.04], [11.88, 2.45, 1.58], [11.98, 5.93, 9.11], [8.51, 11.33, 11.48], [14.56, 13.58, 8.87], [1.93, 4.91, 2.26], [10.15, 5.99, 3.2], [14.41, 12.94, 13.01], [1.89, 11.58, 5.93], [2.5, 7.58, 7.86], [11.36, 7.97, 5.14], [9.68, 0.17, 7.46], [10.75, 11.85, 0.39], [6.74, 8.36, 12.91], [8.67, 1.17, 11.49], [7.34, 4.23, 13.84], [7.54, 6.17, 5.53], [3.44, 6.07, 13.29], [10.35, 7.36, 0.56], [6.43, 9.96, 2.06], [12.15, 9.88, 10.05], [13.51, 0.56, 5.16], [4.48, 1.91, 0.14], [0.88, 4.56, 10.8], [11.3, 3.96, 12.58], [11.27, 0.38, 3.38], [11.11, 3.95, 6.26], [13.76, 6.61, 5.42], [4.26, 3.64, 3.38], [5.58, 10.17, 6.05], [7.07, 13.8, 0.09], [6.09, 2.71, 6.84], [9.93, 10.34, 2.54], [5.24, 10.26, 8.97], [0.44, 3.14, 13.31], [7.92, 5.34, 9.54], [13.72, 5.56, 1.18], [12.85, 10.2, 7.23], [14.35, 12.32, 2.71]]}}, "density": {"method": "The volume that VASP's r²SCAN+rVV10 gave after the learned potential's quench.", "known_error": "It was about 4% under the measured density in 32 chalcogenide glasses and films.", "g_per_cm3": 5.84}, "thermal_conductivity": {"method": "Calculated by the harmonic theory of Allen and Feldman, in r²SCAN+rVV10 without spin, by our plane-wave PAW DFT code. That relaxed the cell's atoms again at its volume, to 0.003 eV/Å, and found its force constants by perturbation theory, at 420 eV and Γ. They were interpolated to 4×4×4 wavevectors. The long-ranged forces of the Born charges are left out in this cell, where the filled and empty levels at that k-point, which may be a defect's, lie within 0.5 eV, and the levels there are smeared by 0.05 eV. A mode's diffusivity sums its couplings to the others by the heat flux, and we gave that sum's delta function a Gaussian's standard deviation of 0.29 meV, which is four spacings of the lower half of the modes. The modes have Bose–Einstein statistics, and the structure is frozen at every temperature. Anharmonicity, the long free paths of sound waves, any electrons' heat and a film's interfaces are left out.", "known_error": "It usually reads low, and it failed its check on changes. For about 35 chalcogenide glasses and films at room temperature, it gave a median of about 0.75 of the measured value, and 0.6 to 1.15 for eight in ten. Most bulk selenides read about 0.7, as did Ge₂Sb₂Te₅, the best-measured film, while one laboratory's films and two Te-rich glasses mostly read high. It followed the changes among bulk Ge–Ga–Se glasses, but among like tellurides it did worse than assuming none. Other temperatures are unchecked, and many such glasses soften or crystallise below 600 K.", "at_300_k_w_per_m_k": 0.143, "along_x_y_and_z_at_300_k_w_per_m_k": [0.155, 0.135, 0.14], "by_temperature_w_per_m_k": {"100 K": 0.136, "150 K": 0.14, "200 K": 0.142, "250 K": 0.143, "300 K": 0.143, "400 K": 0.144, "500 K": 0.144, "600 K": 0.144}}, "run_times": ["r²SCAN+rVV10 relaxation, perturbation theory and Allen–Feldman sums in our DFT code (98 atoms): 3,776 s on 16 vCPUs (AMD EPYC)."]}